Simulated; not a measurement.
{"formula": "AlP", "space_group": "F-43m", "property": "a dopant's or impurity's charge states, levels and formation energy", "of": {"defect": "interstitial Co"}, "series": ["Guests between the atoms in AlP (F-43m)", "Co between the atoms in different crystals"], "results": {"r²SCAN": {"method": {"name": "r²SCAN supercell at one k-point, searched from several starting structures in PBEsol, corrected for its size, and set against HSE06's band edges, with the energies of the states that are stable or nearly so from a larger supercell of 128 atoms", "program": "VASP 6.6.1 for the supercells and the alignment of the band edges, and our DFT code for the host's permittivities, gap in HSE06 and competing phases, with our own scripts for the search, the relaxations and the size correction", "known_error": "As it's run here, against 10 measured levels of interstitials (all in Si or Ge), this method was 0.08 eV off on average, or 7% of the gap (18% at worst), where guessing mid-gap is 27% off. Any that it didn't find in the gap (2) count as at its edge. That passed our mark. The tests of the method as it's run here weren't blind: the calculation, and our rules for which values count, were refined after results on those cases had been seen, though nothing was fitted to them. Formation energies were checked only for 8 interstitial 3d metals in Si, and were 0.43 eV (16%) from measured ones on average, and mostly too low.", "formation_energies": "They are VASP's, all lowered by 0.01 eV, which is our DFT code's difference from it on single points at a charge of +1, each with its own elements. That is because VASP's PAW files here are lighter."}, "values": {"host_band_gap_in_HSE06_eV": 2.28, "stable_charges": [2, 1, 0, -1], "transition_levels": [{"charges": "+2/+1", "above_valence_band_eV": 0.09, "below_conduction_band_eV": 2.19}, {"charges": "+1/0", "above_valence_band_eV": 1.74, "below_conduction_band_eV": 0.54}, {"charges": "0/-1", "above_valence_band_eV": 2.04, "below_conduction_band_eV": 0.24}], "formation_energy_with_fermi_level_at_valence_band_top_eV": {"+3": 0.99, "+2": 0.39, "+1": 0.49, "0": 2.23, "-1": 4.27}, "formation_energy_with_fermi_level_in_mid_gap_eV": 1.63, "growth_for_these_energies": {"favours_the_defect": "most", "chemical_potentials_from_elements_at_0_K_eV": {"Co": -0.34}, "in_equilibrium_with": ["solid Co₂P (structure by analogy)", "solid CoAl from the Materials Project"]}, "unpaired_electrons": {"+2": 3, "+1": 2, "0": 1, "-1": 0}, "capture_of_a_carrier": {"charge_before": 0, "captures": "hole", "zero_phonon_line_eV": 1.74, "relaxation_energy_eV": 0.32, "mean_phonon_energy_meV": null, "huang_rhys_factor": null, "classical_barrier_to_nonradiative_capture_eV": null, "emission_peak_if_radiative_eV": 1.43, "emission_width_at_300_K_eV": 0.32}}, "bader_charges": {"method": "Bader's partition of r²SCAN's density in our DFT code, on VASP's structures and spins, in units of e. They are usually much smaller than formal charges.", "by_the_cell's_charge": {"+2": {"guest": 0.53, "nearest_neighbours": [{"element": "Al", "count": 6, "mean_charge": 2.21, "in_the_perfect_crystal": 2.21}, {"element": "P", "count": 4, "mean_charge": -2.04, "in_the_perfect_crystal": -2.21}]}, "+1": {"guest": 0.17, "nearest_neighbours": [{"element": "Al", "count": 4, "mean_charge": 2.22, "in_the_perfect_crystal": 2.21}, {"element": "P", "count": 6, "mean_charge": -2.13, "in_the_perfect_crystal": -2.21}]}, "0": {"guest": 0.06, "nearest_neighbours": [{"element": "Al", "count": 6, "mean_charge": 2.22, "in_the_perfect_crystal": 2.21}, {"element": "P", "count": 4, "mean_charge": -2.23, "in_the_perfect_crystal": -2.21}]}, "−1": {"guest": -0.19, "nearest_neighbours": [{"element": "Al", "count": 6, "mean_charge": 2.22, "in_the_perfect_crystal": 2.21}, {"element": "P", "count": 4, "mean_charge": -2.32, "in_the_perfect_crystal": -2.21}]}}}, "second_code": {"method": "Our DFT code repeated the stable states in r²SCAN as single points on VASP's structures and spins, with its own PAW files and its own energies of the elements. It then searched each for a lower electronic state, with the spin free and the atoms held. The structures, the band edges, any change in a larger supercell and any hydrogen-like estimate are taken from the first calculation, so those aren't checked.", "levels_above_valence_band": {"(+2/+1)": {"VASP_eV": 0.09, "dft_eV": 0.12, "difference_as_percent_of_the_gap": 1.3}, "(+1/0)": {"VASP_eV": 1.74, "dft_eV": 1.77, "difference_as_percent_of_the_gap": 1.2}, "(0/−1)": {"VASP_eV": 2.04, "dft_eV": 2.07, "difference_as_percent_of_the_gap": 1.4}}, "formation_energy_from_the_elements_in_mid_gap": {"VASP_eV": 1.3, "dft_eV": 1.28, "difference_as_percent": -1.1}, "search_by_charge": {"+2": "It found no state more than 0.05 eV lower.", "+1": "It found no state more than 0.05 eV lower.", "0": "It found no state more than 0.05 eV lower.", "−1": "It found no state more than 0.05 eV lower."}}, "g0w0": {"method": "Our DFT code ran G₀W₀ from r²SCAN, without spin–orbit coupling, on the host's own cell, with a k-mesh of 4×4×4, and on the defect's closed shells, with the supercell's 54 sites and one k-point. A closed shell's quasiparticle gives the level with the atoms held, and our own code corrects that for the cell's size, taking its charge as a point. VASP's energy of the relaxation that follows is added where an electron leaves, and subtracted where one arrives. A level that takes several electrons at once is the mean of its steps. These levels weren't converged in the cell's size or checked against measurements, and a d or f level can depend strongly on the functional from which G₀W₀ starts.", "host's_gap_eV": 2.67, "levels": {"(0/−1)": {"r²SCAN's_level_as_percent_of_HSE06's_gap": 89, "G₀W₀'s_level_above_its_valence_band_eV": 2.27, "as_percent_of_its_gap": 85, "steps": [{"from_charge": -1, "to_charge": 0, "G₀W₀'s_level_with_the_atoms_held_eV": 2.12, "r²SCAN's_relaxation_energy_eV": 0.19, "change_in_a_larger_supercell_eV": -0.05}]}}}}, "HSE06": {"method": {"name": "HSE06 supercell at one k-point, with the atoms relaxed from where r²SCAN left them after a search in PBEsol, and corrected for its size, with r²SCAN's changes of energy in a larger supercell of 128 atoms", "program": "Our DFT code, after the semilocal runs in VASP 6.6.1, with our own scripts for the search, the relaxations and the size correction", "known_error": "As it's run here, against 9 measured levels of interstitials (all in Si or Ge), this method was 0.13 eV off on average, or 12% of the gap (28% at worst), where guessing mid-gap is 26% off. Any that it didn't find in the gap (2) count as at its edge. That missed our pass mark, since it lacked over a fifth of the levels. It gave no value for 1 more. The tests of the method as it's run here weren't blind: the calculation, and our rules for which values count, were refined after results on those cases had been seen, though nothing was fitted to them."}, "values": {"host_band_gap_eV": 2.28, "stable_charges": [2, 1, 0], "transition_levels": [{"charges": "+2/+1", "above_valence_band_eV": 0.05, "below_conduction_band_eV": 2.24}, {"charges": "+1/0", "above_valence_band_eV": 2.14, "below_conduction_band_eV": 0.14}]}}, "DD-RSH-CAM": {"method": {"name": "DD-RSH-CAM supercell at one k-point, with the atoms relaxed from where r²SCAN left them after a search in PBEsol, and also from where the other hybrid did, and corrected for its size, with r²SCAN's changes of energy in a larger supercell of 128 atoms", "program": "Our DFT code, after the semilocal runs in VASP 6.6.1, with our own scripts for the search, the relaxations and the size correction", "known_error": "As it's run here, against 9 measured levels of interstitials (all in Si or Ge), this method was 0.23 eV off on average, or 20% of the gap (54% at worst), and mostly too high, where guessing mid-gap is 26% off. Any that it didn't find in the gap (2) count as at its edge. That missed our pass mark, since it lacked over a fifth of the levels. It gave no value for 1 more. The tests of the method as it's run here weren't blind: the calculation, and our rules for which values count, were refined after results on those cases had been seen, though nothing was fitted to them."}, "values": {"host_band_gap_eV": 2.49, "stable_charges": [2, 1, 0], "further_charges_may_be_stable": true, "transition_levels": [{"charges": "+2/+1", "above_valence_band_eV": 0.93, "below_conduction_band_eV": 1.56}, {"charges": "+1/0", "above_valence_band_eV": null, "below_conduction_band_eV": null}], "capture_of_a_carrier": {"charge_before": 2, "captures": "electron", "zero_phonon_line_eV": 1.56, "relaxation_energy_eV": 0.48, "mean_phonon_energy_meV": null, "huang_rhys_factor": null, "classical_barrier_to_nonradiative_capture_eV": null, "emission_peak_if_radiative_eV": 1.07, "emission_width_at_300_K_eV": 0.39}}}}, "agreement": "The functionals r²SCAN, HSE06 and DD-RSH-CAM agree that this defect can turn positive (a donor level), but not on whether it can also turn negative (an acceptor level): in r²SCAN it is stable at a charge of +2, +1, 0 and −1; in HSE06 and DD-RSH-CAM at +2, +1 and 0. A level counts here however deep it is, and needn't dope the crystal. Further charges may be stable in DD-RSH-CAM. Of the levels that can be compared, (+2/+1) differs most: r²SCAN, HSE06 and DD-RSH-CAM put it 4%, 2% and 37% of the way up their gaps, and differ by 35% of the gap. Levels that aren't settled in DD-RSH-CAM are left out of this comparison, and may differ more. These results aren't independent: the hybrids start from r²SCAN's structures and spins, or from each other's, and try no other charge, and r²SCAN takes HSE06's band edges.", "formation_energy_from_the_elements_in_mid_gap": {"about": "The guest comes from its element at 0 K, and any atom that it replaces returns to its own, so no compound limits their chemical potentials. The Fermi level is in the middle of HSE06's gap, and each method has its own lowest charge there. The elements have r²SCAN's structures and magnetic orders in each method, but for weak moments and moves worth under 0.05 eV, and any change that r²SCAN found in a larger supercell is added in each. Unless it's noted otherwise, the r²SCAN and rev-vdW-DF2 values are VASP's, shifted by our DFT code's difference from it on single points in r²SCAN. The HSE06 value comes from the same code and supercells as its levels, with no dispersion forces. The rev-vdW-DF2 value comes from single points in VASP on r²SCAN's structures and spins, at each charge within 0.5 eV of the lowest in r²SCAN. HSE06's and rev-vdW-DF2's formation energies haven't been checked against measurements. HSE06's value rests on elemental Co, and a hybrid is poorly suited to a magnetic metal.", "r²SCAN": {"program": "VASP, shifted towards our DFT code", "charge": 1, "energy_eV": 1.28}, "HSE06": {"program": "our DFT code", "charge": 1, "energy_eV": 0.62, "by_charge_with_fermi_level_at_valence_band_top_eV": {"+2": -0.57, "+1": -0.53, "0": 1.62}}, "rev-vdW-DF2": {"program": "VASP, shifted towards our DFT code", "charge": 1, "energy_eV": 1.73}, "agreement": {"on_the_sign": "they agree", "spread_eV": 1.11, "spread_as_percent_of_the_mean_size": 92}}, "explaining_quantities": {"about": "These are for the first supercell, and the charges that came out stable, except those whose energy is only an estimate. Each functional relaxes from the last one's structure, and stops once it's predicted to gain under 8 meV more (16 in r²SCAN, after its first step), so distances may be a few hundredths of an Å off its own minimum, or still the last one's. One k-point can split bonds that should be equal, by as much as 6% for a soft centre in a narrow gap, and so a splitting of that size doesn't show a real distortion. A guest's move off its site may be false too. Orbitals are Kohn–Sham ones at the supercell's one k-point, which misses the band edges, and count from that functional's own valence-band top with no correction for the cell's charge, so they aren't transition levels. The nearest atoms needn't all be bonded.", "host_band_edges_on_r²SCAN's_structure_with_the_mean_potentials_aligned": {"r²SCAN": {"valence_band_top_eV": 0.0, "conduction_band_bottom_eV": 1.93}, "HSE06": {"valence_band_top_eV": -0.3, "conduction_band_bottom_eV": 1.98}}, "host_static_permittivity_in_r²SCAN_principal_values": [9.5, 9.5, 9.5], "r²SCAN": {"moments_and_shares": "within VASP's atomic spheres", "by_charge": {"+2": {"nearest_atoms_Å": {"P": [2.35, 2.35, 2.37, 2.38], "Al": [2.81, 2.82, 2.84, 2.84, 2.85, 2.85]}, "largest_move_of_a_host_atom_Å": 0.11, "the_cell's_moment_μB": 3, "moment_on_the_guest_μB": 2.1, "highest_filled_orbital": {"eV": -0.13, "percent_on_the_guest": 5}, "lowest_empty_orbital": {"eV": 0.56, "percent_on_the_guest": 72}}, "+1": {"nearest_atoms_Å": {"Al": [2.47, 2.48, 2.5, 2.5], "P": [2.68, 2.7, 2.71, 2.71, 2.71, 2.74]}, "largest_move_of_a_host_atom_Å": 0.12, "the_cell's_moment_μB": 2, "moment_on_the_guest_μB": 1.77, "highest_filled_orbital": {"eV": -0.09, "percent_on_the_guest": 10}, "lowest_empty_orbital": {"eV": 2.17, "percent_on_the_guest": 40}}, "0": {"nearest_atoms_Å": {"P": [2.34, 2.34, 2.44, 2.45], "Al": [2.7, 2.71, 2.71, 2.75, 2.78, 2.83]}, "largest_move_of_a_host_atom_Å": 0.05, "the_cell's_moment_μB": 1, "moment_on_the_guest_μB": 1.06, "highest_filled_orbital": {"eV": 1.29, "percent_on_the_guest": 85}, "lowest_empty_orbital": {"eV": 1.87, "percent_on_the_guest": 82}}, "-1": {"no_atom_moved_in_this_functional": true, "nearest_atoms_Å": {"P": [2.34, 2.35, 2.43, 2.45], "Al": [2.59, 2.69, 2.7, 2.7, 2.74, 2.81]}, "largest_move_of_a_host_atom_Å": 0.06, "the_cell's_moment_μB": 0, "highest_filled_orbital": {"eV": 1.28, "percent_on_the_guest": 83}, "lowest_empty_orbital": {"eV": 2.57, "percent_on_the_guest": 24}}}}, "HSE06": {"moments_and_shares": "Hirshfeld's and Voronoi's, in our DFT code", "by_charge": {"+2": {"nearest_atoms_Å": {"P": [2.36, 2.36, 2.39, 2.39], "Al": [2.83, 2.85, 2.85, 2.85, 2.85, 2.87]}, "largest_move_of_a_host_atom_Å": 0.12, "the_cell's_moment_μB": 3, "moment_on_the_guest_μB": 2.34, "highest_filled_orbital": {"eV": -0.19, "percent_on_the_guest": 1}, "lowest_empty_orbital": {"eV": 1.58, "percent_on_the_guest": 53}}, "+1": {"nearest_atoms_Å": {"Al": [2.49, 2.49, 2.51, 2.51], "P": [2.68, 2.7, 2.7, 2.71, 2.71, 2.73]}, "largest_move_of_a_host_atom_Å": 0.14, "the_cell's_moment_μB": 2, "moment_on_the_guest_μB": 1.81, "highest_filled_orbital": {"eV": -0.16, "percent_on_the_guest": 2}, "lowest_empty_orbital": {"eV": 2.62, "percent_on_the_guest": 11}}, "0": {"nearest_atoms_Å": {"P": [2.34, 2.34, 2.46, 2.46], "Al": [2.69, 2.71, 2.71, 2.76, 2.78, 2.82]}, "largest_move_of_a_host_atom_Å": 0.06, "the_cell's_moment_μB": 1, "moment_on_the_guest_μB": 1.12, "highest_filled_orbital": {"eV": 1.11, "percent_on_the_guest": 57}, "lowest_empty_orbital": {"eV": 2.76, "percent_on_the_guest": 14}}}}, "DD-RSH-CAM": {"moments_and_shares": "Hirshfeld's and Voronoi's, in our DFT code", "by_charge": {"+2": {"nearest_atoms_Å": {"P": [2.39, 2.39, 2.41, 2.42], "Al": [2.86, 2.86, 2.86, 2.86, 2.86, 2.87]}, "largest_move_of_a_host_atom_Å": 0.14, "the_cell's_moment_μB": 3, "moment_on_the_guest_μB": 2.68, "highest_filled_orbital": {"eV": -0.23, "percent_on_the_guest": 0}, "lowest_empty_orbital": {"eV": 2.57, "percent_on_the_guest": 25}}, "+1": {"nearest_atoms_Å": {"Al": [2.49, 2.5, 2.52, 2.52], "P": [2.69, 2.71, 2.71, 2.72, 2.72, 2.74]}, "largest_move_of_a_host_atom_Å": 0.14, "the_cell's_moment_μB": 2, "moment_on_the_guest_μB": 1.94, "highest_filled_orbital": {"eV": -0.18, "percent_on_the_guest": 1}, "lowest_empty_orbital": {"eV": 2.86, "percent_on_the_guest": 10}}}}}, "structure": {"host": {"relaxed_in": "r²SCAN", "relaxed_by": "our DFT code", "cell": {"a": 5.478}, "sites": [["Al", "4a", 0, 0, 0], ["P", "4c", 0.25, 0.25, 0.25]], "starting_structure": "a measured one from the Crystallography Open Database"}, "defect_in_r²SCAN": {"supercell_vectors_Å": [[-8.218, 0.0, 8.218], [0.0, 8.218, 8.218], [-8.218, 8.218, 0.0]], "the_16_nearest_atoms_from_the_guest_by_charge_Å": {"+2": [["P", -1.35, 1.33, 1.38], ["P", 1.37, 1.33, -1.38], ["P", 1.36, -1.38, 1.36], ["P", -1.36, -1.39, -1.36], ["Al", 0.01, 2.81, 0.0], ["Al", -2.82, -0.03, 0.0], ["Al", 2.84, -0.02, 0.0], ["Al", 0.01, -0.02, -2.84], ["Al", 0.0, -0.01, 2.85], ["Al", 0.0, -2.85, 0.0], ["P", -1.38, 4.09, -1.38], ["P", 1.39, 4.09, 1.39], ["P", -4.11, 1.36, -1.38], ["P", -1.38, 1.36, -4.12], ["P", 4.12, 1.37, 1.38], ["P", -4.11, -1.41, 1.39]], "+1": [["Al", -1.43, 1.41, -1.44], ["Al", 1.44, 1.41, 1.44], ["Al", -1.42, -1.47, 1.43], ["Al", 1.44, -1.46, -1.43], ["P", 0.01, 2.68, 0.0], ["P", -2.7, -0.03, 0.0], ["P", 0.0, -0.03, -2.71], ["P", 0.01, -0.03, 2.71], ["P", 2.71, -0.03, 0.0], ["P", 0.01, -2.74, 0.0], ["Al", -1.37, 4.08, 1.38], ["Al", 1.39, 4.08, -1.38], ["Al", -4.09, 1.35, 1.38], ["Al", -1.38, 1.35, 4.11], ["Al", 1.39, 1.35, -4.1], ["Al", 4.11, 1.35, -1.38]], "0": [["P", -1.4, -1.31, -1.34], ["P", 1.34, -1.3, 1.4], ["P", 1.37, 1.48, -1.36], ["P", -1.38, 1.46, 1.4], ["Al", 0.0, 0.08, -2.7], ["Al", 0.0, -2.71, 0.0], ["Al", 2.71, 0.08, 0.01], ["Al", -2.75, 0.09, 0.02], ["Al", 0.0, 0.1, 2.78], ["Al", 0.0, 2.83, 0.03], ["P", 1.38, -4.04, -1.36], ["P", -1.38, -4.04, 1.39], ["P", 1.36, -1.28, -4.08], ["P", 4.09, -1.28, -1.34], ["P", -4.11, -1.28, 1.39], ["P", -1.38, 1.44, -4.07]], "-1": [["P", -1.4, -1.27, -1.38], ["P", 1.38, -1.26, 1.42], ["P", 1.37, 1.49, -1.35], ["P", -1.37, 1.48, 1.4], ["Al", -0.01, -2.59, 0.02], ["Al", 0.0, 0.09, -2.68], ["Al", -2.7, 0.09, 0.03], ["Al", 2.7, 0.09, 0.02], ["Al", -0.01, 0.09, 2.74], ["Al", 0.0, 2.81, 0.02], ["P", 1.36, -4.0, -1.34], ["P", -1.36, -3.99, 1.39], ["P", 1.36, -1.28, -4.08], ["P", 4.09, -1.27, -1.34], ["P", -4.1, -1.27, 1.39], ["P", -1.37, -1.27, 4.13]]}}}, "notes": {"on all the methods": ["Charges from +3 to −1 were calculated, in a supercell of 54 atoms whose images lie 11.6 Å apart. There, at one mean-value k-point, away from Γ, VASP relaxed 62 defect structures with PBEsol, and then, with r²SCAN, the best at each charge that the defect held. A relaxation stops, often at its first step in the second functional, once it is predicted to gain under 4 meV more in the first or 8 meV in the second (16 after its first step), and that gain is counted. One that runs out of steps may have up to 50 meV left. The size correction (after Kumagai and Oba) uses a static permittivity of 9.5. Of the structures in PBEsol, 24 began from random places, at charges of +2, +1, 0 and −1. Where PBEsol left other forms near the best there, the lowest few were relaxed in r²SCAN too. Last, eight in PBEsol began from the best structure of a nearby charge. That stage found no clearly lower state that is counted. Since the first supercell's size can decide between close structures, two more of them, at charges of +2 and 0, were relaxed in r²SCAN in a larger one too. No clearly lower state came of that.", "Only its likeliest places and some random ones were calculated, so a lower one may have been missed.", "A guest that takes a host atom's site, and leaves that atom between the others, can count as this defect too, but the search often misses such forms. The values aren't compared with those of the two as separate defects, which may cost less.", "Only the nearest neighbours are listed, so longer bonds may be left out.", "Every value leaves out spin–orbit coupling, which in r²SCAN narrows the host's gap by 0.02 eV (1%).", "The host was relaxed with its symmetry kept. On a coarser k-mesh that both codes took, VASP's gap with the supercell's PAW files differs from our DFT code's in HSE06 by +0.004 eV (+0.2%), and in DD-RSH-CAM by +0.014 eV (+0.6%).", "DD-RSH-CAM's share of exact exchange comes from the electronic permittivity in r²SCAN, and wasn't made self-consistent. Fitted to the screening in the random-phase approximation on r²SCAN's bands, its inverse range is 1.23 Å⁻¹.", "The search can still miss a lower structure. In 91 settled defects of a random sample, twelve further random starting structures at each charge that they held lowered the least energy at some Fermi level by over 0.1 eV in 11, in r²SCAN's first supercell. The median of those falls was 0.4 eV (17% of the gap), and the largest 1.9 eV. Counting unstable charges too, 27 of 424 states fell by over 0.1 eV. This record's values include no such further random structures.", "To scale any error here, 0.1 eV is 4.4% of this crystal's gap in HSE06. The tests and other runs of ours that the methods' notes cite mostly used earlier builds of the programs."], "on r²SCAN": ["Aligned by the mean electrostatic potential, HSE06's valence-band top lies 0.30 eV below r²SCAN's, and its conduction-band bottom 0.05 eV above r²SCAN's, whose gap is 1.93 eV with the supercell's settings. Unless it is said below, a deep level stays put while those edges move, so its depth changes by that edge's shift.", "With r²SCAN, VASP also relaxed the states that are stable or nearly so in a larger supercell, of 128 atoms whose images lie 15.5 Å apart, and corrected them likewise. That changed their energies by −0.11 eV at +2, −0.02 eV at +1, +0.02 eV at 0 and −0.03 eV at −1. The results include those changes, while the structures and the relaxation that follows a capture are the first cell's. Any other charge takes the change of the nearest one that was repeated. Counting from the valence-band top, the first cell alone gave (+2/+1) at 0.01 eV; (+1/0) at 1.70 eV; (0/−1) at 2.09 eV.", "At a charge of +2, with three unpaired electrons and 82% of the atoms' spin on one Co, it has 4 P at 2.35 to 2.38 Å and 6 Al at 2.81 to 2.85 Å. At a charge of +1, with two unpaired electrons and 93% of the atoms' spin on one Co, it has 4 Al at 2.47 to 2.50 Å and 6 P at 2.68 to 2.74 Å. At a charge of 0, with one unpaired electron and 93% of the atoms' spin on one Co, it has 4 P at 2.34 to 2.45 Å and 6 Al at 2.70 to 2.83 Å. At a charge of −1, it has 4 P at 2.34 to 2.45 Å and 6 Al at 2.59 to 2.81 Å.", "From its element at 0 K, whatever else that would form, it costs 0.34 eV less.", "At a charge of 0 the defect can capture a hole from the valence-band top, which frees 1.74 eV. The atoms then rearrange, by 17.3 amu^½ Å in mass-weighted distance, and give 0.32 eV to phonons, so the emission peaks at 1.43 eV. Of that relaxation, 0.07 eV is the correction for the cell's size, mostly for the ions' polarisation beyond it. The motion and its forces are only those within the cell. An atom moves by 1.5 Å or more, even to the nearest copy of the final structure. Any error in HSE06's gap passes into these energies. One pair of parabolas doesn't describe so long a move, so the phonons' energy, the Huang–Rhys factor and the barrier can't be trusted. This isn't the light of a transition within Co's own d or f shells, which wasn't calculated. In our tests of an earlier version of this method in GaN, emission peaks were 0.15 to 0.9 eV too low, or 4 to 26% of its gap.", "Where Co has a partly filled d or f shell, its levels are less sure, since r²SCAN misplaces such a shell. That near the valence-band top, and at so high a charge, (+2/+1) may not lie in the gap at all, given the error of the correction for the cell's size.", "At a charge of +3, where it isn't stable, the last carriers may be the band's own, which only so small a cell holds near the defect. The size correction reaches 2.0 eV in the first supercell, so the energy at a charge of +3 is less sure. The level (+2/+1) lies inside r²SCAN's own valence band, and would leave the gap if it moved with that edge to HSE06's.", "The chemical potentials rest on energies at 0 K in r²SCAN, by our DFT code, of the elements, the host and any competing phases, each relaxed within its symmetry and searched for lower magnetic states in small cells. Those phases were picked from lists of known and predicted crystals by earlier calculations and learned potentials' estimates, so one may have been missed. Unmeasured cells that seem to be only the host with a little of the guest weren't counted."], "on HSE06": ["Our DFT code then relaxed the perfect cell and five of the defect's structures in HSE06, on the same lattice. The perfect cell's atoms hardly moved. The valence-band top is the perfect cell's highest level, moved by HSE06's step from its k-point to the true top, and the gap of 2.3 eV is HSE06's by our DFT code.", "At each structure's end our DFT code searched for a lower electronic state, with the net spin free. The atoms were held in that search, so it can miss a state that is lower only once they have moved. For the states that count it found none more than 0.03 eV lower.", "With r²SCAN, VASP also relaxed the states that are stable or nearly so in a larger supercell, of 128 atoms whose images lie 15.5 Å apart, and corrected them likewise. That changed their energies by −0.11 eV at +2, −0.02 eV at +1, +0.02 eV at 0 and −0.03 eV at −1. HSE06 wasn't run in that cell, and its energies at those charges are given the same changes. Any other charge takes the change of the nearest one that was repeated.", "As the Fermi level rises through the gap, the defect's charge goes from +2 to +1, then 0. (+2/+1) lies 0.05 eV above the valence-band top and 2.24 eV below the conduction-band bottom. (+1/0) lies 2.14 eV above the valence-band top and 0.14 eV below the conduction-band bottom. No negative state was found to be stable in the gap (though the crossing (0/−1) lies only 0.28 eV inside the conduction band).", "Counting from the valence-band top, the study from r²SCAN's energies, in the same gap, has (+2/+1) at 0.09 eV; (+1/0) at 1.74 eV; (0/−1) at 2.04 eV.", "At a charge of +2, with three unpaired electrons and 78% of the atoms' spin on one Co, it has 4 P at 2.36 to 2.39 Å and 6 Al at 2.83 to 2.87 Å. At a charge of +1, with two unpaired electrons and 90% of the atoms' spin on one Co, it has 4 Al at 2.49 to 2.51 Å and 6 P at 2.68 to 2.73 Å. At a charge of 0, with one unpaired electron and 88% of the atoms' spin on one Co, it has 4 P at 2.34 to 2.46 Å and 6 Al at 2.69 to 2.82 Å.", "In HSE06 some of the charge is in a band at a charge of +3, so that state is left out.", "The defect's own relaxation in HSE06 gained 0.03 eV at +2, 0.01 eV at +1, 0.01 eV at 0 and 0.00 eV at −1.", "Where Co has a partly filled d or f shell, its levels are less sure, since its starting structures and spins come from semilocal functionals, and a hybrid too can misplace such a shell. That near the valence-band top, and at so high a charge, (+2/+1) may not lie in the gap at all, given the error of the correction for the cell's size."], "on DD-RSH-CAM": ["Our DFT code then relaxed the perfect cell and six of the defect's structures in DD-RSH-CAM, on the same lattice. The perfect cell's atoms hardly moved. The valence-band top is the perfect cell's highest level, moved by DD-RSH-CAM's step from its k-point to the true top, and the gap of 2.5 eV is DD-RSH-CAM's by our DFT code. DD-RSH-CAM's share of exact exchange falls from 100% at short range to 14% at long range, which is the inverse of the crystal's electronic permittivity, and is half way between at 0.4 Å.", "At each structure's end our DFT code searched for a lower electronic state, with the net spin free. The atoms were held in that search, so it can miss a state that is lower only once they have moved. At a charge of −1 the state that counts is that search's, with opposed moments and no net spin, and lies 1.69 eV below the state with no net spin from which the search began, which is part of its gain on relaxing.", "At a charge of −1 the defect was also relaxed from the structure and spin that it has in HSE06, which gave no clearly lower state that it holds tightly.", "With r²SCAN, VASP also relaxed the states that are stable or nearly so in a larger supercell, of 128 atoms whose images lie 15.5 Å apart, and corrected them likewise. That changed their energies by −0.11 eV at +2, −0.02 eV at +1, +0.02 eV at 0 and −0.03 eV at −1. DD-RSH-CAM wasn't run in that cell, and its energies at those charges are given the same changes. Any other charge takes the change of the nearest one that was repeated.", "As the Fermi level rises through the gap, the defect's charge goes from +2 to +1, then 0. (+2/+1) lies 0.93 eV above the valence-band top and 1.56 eV below the conduction-band bottom. (+1/0) isn't settled: at a charge of 0, a further electron may well be held like the one before it, but this method can't show by how much. It isn't known whether the defect can turn negative.", "Counting from the valence-band top, the study from r²SCAN's energies, in HSE06's gap of 2.3 eV, has (+2/+1) at 0.09 eV; (+1/0) at 1.74 eV; (0/−1) at 2.04 eV. That puts (+2/+1) 2.19 eV, (+1/0) 0.54 eV and (0/−1) 0.24 eV below HSE06's conduction-band bottom.", "At a charge of +2, with three unpaired electrons and 89% of the atoms' spin on one Co, it has 4 P at 2.39 to 2.42 Å and 6 Al at 2.86 Å. At a charge of +1, with two unpaired electrons and 96% of the atoms' spin on one Co, it has 4 Al at 2.51 Å and 6 P at 2.69 to 2.74 Å.", "In DD-RSH-CAM some of the charge is in a band at a charge of +3, so that state is left out.", "The defect's own relaxation in DD-RSH-CAM gained 0.09 eV at +2, 0.02 eV at +1, 0.12 eV at 0 and 1.78 eV at −1.", "At a charge of +2 the defect can capture an electron from the conduction-band bottom, which frees 1.56 eV. The atoms then rearrange, by 17.8 amu^½ Å in mass-weighted distance, and give 0.48 eV to phonons, so the emission peaks at 1.07 eV. Of that relaxation, 0.06 eV is the correction for the cell's size, mostly for the ions' polarisation beyond it. The motion and its forces are only those within the cell. An atom moves by 1.5 Å or more, even to the nearest copy of the final structure. Any error in DD-RSH-CAM's gap passes into these energies. One pair of parabolas doesn't describe so long a move, so the phonons' energy, the Huang–Rhys factor and the barrier can't be trusted. This isn't the light of a transition within Co's own d or f shells, which wasn't calculated. This hybrid's light, as it's calculated here, wasn't checked against measurement.", "Where Co has a partly filled d or f shell, its levels are less sure, since its starting structures and spins come from semilocal functionals, and a hybrid too can misplace such a shell.", "These further numbers aren't settled. By DD-RSH-CAM's own states, at +3, +2, +1, 0 and −1, (+1/0) lies 0.28 eV inside the conduction band. The energy of so spread an electron depends on the cell. At its one k-point, the perfect crystal's lowest empty level lies 0.61 eV above the conduction-band bottom, and the electron gains up to 0.24 eV by exchange with itself."]}, "run_times": ["HSE06 single point, with a search for lower states, in our DFT code (54 atoms): 108 s on 8 vCPUs (AMD EPYC).", "HSE06 relaxation, with a search for lower states, in our DFT code, 6 runs (54 to 55 atoms): 38 to 2,205 s each on 8 vCPUs (AMD EPYC, Intel Xeon).", "HSE06 band edges of the host in our DFT code (2 atoms): 19 s on 16 vCPUs (Intel Xeon).", "DD-RSH-CAM single point, with a search for lower states, in our DFT code, 2 runs (54 to 55 atoms): 143 to 2,928 s each on 8 vCPUs (AMD EPYC, Intel Xeon).", "DD-RSH-CAM relaxation, with a search for lower states, in our DFT code, 7 runs (54 to 55 atoms): 225 to 6,467 s each on 8 vCPUs (AMD EPYC, Intel Xeon).", "DD-RSH-CAM band edges of the host in our DFT code (2 atoms): 33 s on 16 vCPUs (Intel Xeon).", "HSE06 single point of a reference in our DFT code (2 atoms): 239 s on 8 vCPUs (AMD EPYC).", "r²SCAN single point, with a search for lower states, in our DFT code, 5 runs (54 to 55 atoms): 44 to 236 s each on 8 vCPUs (AMD EPYC, Intel Xeon).", "r²SCAN single point of a reference in our DFT code (2 atoms): 28 s on 8 vCPUs (AMD EPYC).", "G₀W₀ of the host in our DFT code (2 atoms): 11 s on 16 vCPUs (Intel Xeon).", "G₀W₀ of a doped supercell in our DFT code (55 atoms): 83 s on 16 vCPUs (Intel Xeon)."]}